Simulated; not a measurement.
{"formula": "MgS", "space_group": "P4_2/mnm", "property": "spin–orbit splittings at the band edges", "method": {"name": "r²SCAN with spin–orbit coupling", "program": "dft", "known_error": "In our tests on 11 semiconductors with no atom heavier than tellurium, r²SCAN's split-off energies were typically 5% under the measured ones (in Carrier and Wei, arXiv:cond-mat/0403409), while its gaps are usually too narrow, and its spin splittings have had only one test against measurement (Sakano et al., arXiv:1205.3005)."}, "notes": ["The bands, and so the gap, were made self-consistent with spin–orbit coupling, with no atom moved.", "The crystal has an inversion, which with time reversal keeps every level twofold, so no band's spins are split.", "The remaining notes are on the crystal's structure and ground state.", "The gap in r²SCAN is typically 20 to 30% too narrow, by our tests."], "values": {"r²SCAN_gap_without_the_coupling_eV": 4.07, "r²SCAN_gap_with_the_coupling_eV": 4.07, "valence_top_at": "Γ", "conduction_bottom_at": "Γ", "valence_spin_splitting_meV": 0, "valence_spin_splitting_coefficient_α_eV_Å": 0, "conduction_spin_splitting_meV": 0, "conduction_spin_splitting_coefficient_α_eV_Å": 0}, "structure": {"cell": {"a": 6.824, "c": 4.064}, "sites": [["Mg", "4f", 0.1731, 0.1731, 0], ["S", "4g", 0.1885, 0.8115, 0]], "relaxed_in": "r²SCAN", "starting_structure": "a calculated one from the Alexandria database"}, "ground_state": {"method": "r²SCAN", "program": "dft", "energy_above_hull_meV_per_atom": 51, "magnetic_order": "none"}, "notes_on_the_results": {"notes": ["Without the coupling, neither edge is a threefold level that lies clear of the other bands, so no split-off energy is given.", "The remaining notes are on the crystal's structure and ground state.", "The crystal lies 51 meV per atom above another structure of this formula, a measured one (COD 9008672) in space group Fm-3m."]}, "run_times": {"this_property": ["r²SCAN+SOC single point with band energies (8 atoms, 48 k-points, with a search for the band edges over many further k-points): 5 s on 16 vCPUs (AMD EPYC)."]}}